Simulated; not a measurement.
{"formula": "KNaSnF6", "space_group": "Pna2_1", "property": "Bader charges", "method": {"name": "r²SCAN, with Bader's analysis of the density", "program": "our DFT code", "known_error": "In our tests on over 100 crystals, our DFT code's and VASP's mean charges of an element differed by 0.01 e in the median, and by about 0.3 e at most, in perchlorates, where our DFT code's match a calculation with all the electrons."}, "notes": ["A Bader charge is not an oxidation state: in a salt it's usually smaller, and in an alloy it also counts how the atoms share the space.", "Our own script averages the atoms' charges, and gives any maximum of the density on a bond between two like atoms of a non-metal or metalloid to those atoms.", "The values leave out spin–orbit coupling.", "The remaining notes are on the crystal's structure and ground state.", "The gap of a halide in r²SCAN is typically 25 to 35% too narrow, by our tests."], "structure": {"cell": {"a": 11.779, "b": 5.977, "c": 8.11}, "sites": [["K", "4a", 0.0445, 0.0386, 0], ["Na", "4a", 0.1478, 0.5563, 0.2459], ["Sn", "4a", 0.1355, 0.5512, 0.7439], ["F", "4a", 0.0105, 0.2875, 0.282], ["F", "4a", 0.0408, 0.2814, 0.7027], ["F", "4a", 0.125, 0.6497, 0.5129], ["F", "4a", 0.141, 0.4538, 0.9763], ["F", "4a", 0.2092, 0.8342, 0.8069], ["F", "4a", 0.2198, 0.8996, 0.197]], "relaxed_in": "r²SCAN", "starting_structure": "a measured one from the Crystallography Open Database"}, "values": {"mean_charges_e": {"K": 0.91, "Na": 0.91, "Sn": 2.83, "F": -0.78}, "mean_basin_volumes_Å3": {"K": 19.4, "Na": 8.2, "Sn": 9.3, "F": 16.9}}, "ground_state": {"method": "r²SCAN", "program": "our DFT code", "energy_above_hull_meV_per_atom": 0, "magnetic_order": "none"}, "notes_on_the_results": {"notes": ["The basins leave out 3% of the cell, where the density is under 0.001 electrons per bohr³."]}, "run_times": {"this_property": ["Our DFT code, r²SCAN single point with Bader charges (36 atoms, 80 k-points): 35 s on 16 vCPUs (AMD EPYC)."]}}